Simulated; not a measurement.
{"formula": "Ca2MgPt3Si4", "space_group": "P-4m2", "property": "relaxed structure and formation energy", "method": {"name": "r²SCAN", "program": "dft", "known_error": "On alloys and other crystals with few anions or none in our tests, it missed measured formation enthalpies by 0.05 eV per atom and volumes by 1.5% on average. Its competing phases and elements may have used any of our builds. Put on one zero, their energies agreed within 0.13 meV per atom in nine of ten, but about one magnetic run in fifty ended in another state."}, "notes": ["A learned potential took the relaxation's first steps, and DFT finished it. No distortion of lower symmetry was looked for, except any that an order of spins or orbitals brings, so the crystal may be unstable against one.", "The values with spin–orbit coupling rest on a further run, with no atom moved. All the others leave it out.", "The hull is built from a list of measured and predicted phases of these elements, in the same method. Most of those were relaxed by a learned potential and then loosely by DFT, which in a few left the potential's cell as it was.", "In our tests the cohesive energies of 22 transition metals missed by 0.4 eV per atom on average, and a compound carries its elements' errors in proportion.", "The states at the Fermi level are averaged over about 0.1 eV.", "A label such as Pt1 counts that element's sites, in the structure's order.", "The formation energy is relative to fcc Ca, hcp Mg, fcc Pt and diamond Si.", "Our list of phases has no other structure of this formula, so none was compared."], "structure": {"cell": {"a": 4.172, "c": 10.303}, "sites": [["Ca", "2g", 0, 0.5, 0.2557], ["Mg", "1a", 0, 0, 0], ["Pt", "1b", 0.5, 0.5, 0], ["Pt", "2g", 0, 0.5, 0.6199], ["Si", "1c", 0.5, 0.5, 0.5], ["Si", "1d", 0, 0, 0.5], ["Si", "2g", 0, 0.5, 0.8529]], "relaxed_in": "r²SCAN", "before_relaxation": {"source": "a calculated one from the Alexandria database", "space_group": "P-4m2", "cell": {"a": 4.184, "c": 10.408}, "sites": [["Ca", "2g", 0, 0.5, 0.2551], ["Mg", "1a", 0, 0, 0], ["Pt", "1b", 0.5, 0.5, 0], ["Pt", "2g", 0, 0.5, 0.6208], ["Si", "1c", 0.5, 0.5, 0.5], ["Si", "1d", 0, 0, 0.5], ["Si", "2g", 0, 0.5, 0.8527]]}}, "values": {"formation_energy_eV_per_atom": -0.866, "energy_above_hull_meV_per_atom": 41, "cohesive_energy_eV_per_atom": 5.02, "band_gap_eV": 0.0, "states_at_fermi_level_per_eV_per_atom": 0.39, "unenhanced_sommerfeld_coefficient_mJ_per_K2_per_mol_of_atoms": 0.92, "density_g_per_cm3": 7.43, "volume_Å3_per_atom": 17.93, "magnetic_order": "none", "formation_energy_with_spin_orbit_eV_per_atom": -0.859, "band_gap_with_spin_orbit_eV": 0.0, "states_at_fermi_level_with_spin_orbit_per_eV_per_atom": 0.39, "dimensions_of_bonding": 3, "is_polar": false, "nearest_neighbours_Å": {"Pt–Si": 2.4, "Mg–Si": 2.58, "Ca–Si": 3.15}, "neighbours": {"Ca": "8 Si (4 at 3.15 and 4 at 3.27 Å), 6 Pt (4 at 3.22 and 2 at 3.36 Å) and 2 Mg at 3.36 Å", "Mg": "4 Si at 2.58 Å, 4 Pt at 2.95 Å and 4 Ca at 3.36 Å", "Pt1": "4 Si at 2.58 Å, 4 Mg at 2.95 Å and 4 Ca at 3.36 Å", "Pt2": "5 Si (1 at 2.40 and 4 at 2.42 Å) and 4 Ca at 3.22 Å", "Si1 and Si2": "4 Pt at 2.42 Å, 4 Si at 2.95 Å and 4 Ca at 3.27 Å", "Si3": "3 Pt (1 at 2.40 and 2 at 2.58 Å), 2 Mg at 2.58 Å and 4 Ca at 3.15 Å"}, "shortest_distances_of_other_pairs_Å": {"Pt–Pt": 3.85}, "lowest_mixture_of_other_formulas": [{"formula": "Ca2Pt3Si5", "space_group": "Ibam", "share_of_atoms": 0.312, "formation_energy_eV_per_atom": -0.881, "structure_is_from": "the Materials Project"}, {"formula": "Mg4Pt4Si3", "space_group": "C2/c", "share_of_atoms": 0.275, "formation_energy_eV_per_atom": -0.844, "structure_is_by_analogy": true}, {"formula": "CaPtSi", "space_group": "P2_13", "share_of_atoms": 0.225, "formation_energy_eV_per_atom": -1.071, "structure_is_from": "the Materials Project"}, {"formula": "Ca2PtSi3", "space_group": "P6/mmm", "share_of_atoms": 0.188, "formation_energy_eV_per_atom": -0.848, "structure_is_by_analogy": true}], "energy_above_that_mixture_meV_per_atom": 41}, "notes_on_the_results": {"notes": ["No lower state came from starting with parallel spins."]}, "run_times": {"relaxation_and_ground_state": ["The learned potential PET-MAD, first guess at the structure, which DFT may not use (10 atoms): 11 s on 4 vCPUs (AMD EPYC).", "r²SCAN single point, 5 runs (10 atoms): from 9 s (196 k-points, light settings) to 24 s (486 k-points) on 4 vCPUs (AMD EPYC), summing to 86 s.", "r²SCAN relaxation (10 atoms, 200 k-points, 5 steps): 22 s on 4 vCPUs (AMD EPYC).", "r²SCAN relaxation (10 atoms, 486 k-points, 5 steps): 14 s on 16 vCPUs (AMD EPYC).", "r²SCAN single point with band energies (10 atoms, 256 k-points, bands at 126 k-points): 12 s on 16 vCPUs (AMD EPYC).", "r²SCAN single point with density of states (10 atoms, 147 k-points, 1,176-point k-mesh for the density of states): 19 s on 4 vCPUs (AMD EPYC).", "r²SCAN+SOC single point with density of states (10 atoms, 147 k-points, 1,176-point k-mesh for the density of states): 33 s on 16 vCPUs (AMD EPYC).", "Together these used 25 vCPU-minutes."]}}